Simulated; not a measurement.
{"formula": "CaSe", "space_group": "Fm-3m", "property": "the elastic constants, and the bulk, shear and Young's moduli, in a hybrid", "method": {"name": "small strains in a hybrid, starting from the crystal as relaxed in r²SCAN0", "program": "dft", "run_in": "r²SCAN0", "as_run": ["The DFT code strained the relaxed crystal in r²SCAN0. Its stresses are corrected for a coarse k-mesh by runs of r²SCAN."], "in_general": "The crystal is strained slightly along each independent direction, in the hybrid that relaxed it and its own magnetic order. Each cell's atoms are relaxed on a coarse k-mesh, and r²SCAN's change of stress on a fine one corrects for that, except in a magnetic or correlated insulator, or where a strain nearly closes r²SCAN's gap. The moduli are Hill's means at 0 K. The DFT code relaxes the crystal and each strained cell's atoms, and gives the stresses. Our own scripts combine them and fit the constants."}, "notes": ["The DFT code strained the relaxed crystal in r²SCAN0. Its stresses are corrected for a coarse k-mesh by runs of r²SCAN."], "structure": {"cell": {"a": 5.935}, "sites": [["Ca", "4a", 0, 0, 0], ["Se", "4b", 0.5, 0.5, 0.5]], "relaxed_in": "r²SCAN0", "starting_structure": "a measured one from the Crystallography Open Database"}, "values": {"bulk_modulus_in_GPa": 53, "shear_modulus_in_GPa": 37, "Young's_modulus_in_GPa": 90}, "notes_on_the_results": {"notes": ["Elastic constants in GPa (atoms relaxed under strains of about 1%): C₁₁ = 118, C₁₂ = 20.2, C₄₄ = 30.7.", "A polycrystal, by Hill's mean: bulk modulus 52.8 GPa, shear modulus 37.0 GPa, Young's modulus 90.1 GPa, Poisson's ratio 0.22.", "Held at the hybrid's lattice and not its own, and with its atoms relaxed, r²SCAN gives a bulk modulus of 52.0 GPa and a shear modulus of 36.2 GPa."]}, "run_times": {"this_calculation": ["r²SCAN relaxation in a fixed cell for the elastic constants, 3 runs (2 atoms, 7×7×7 k-mesh, 1 step): 1 to 2 s each on 4 vCPUs (AMD EPYC), summing to 5 s.", "r²SCAN0 relaxation in a fixed cell for the elastic constants, 2 runs (2 atoms, 5×5×5 k-mesh, 1 step): 9 to 17 s each on 16 vCPUs (AMD EPYC).", "r²SCAN single point for the elastic constants, 4 runs (2 atoms): from 1 s (5×5×5 k-mesh) to 1 s (7×7×7 k-mesh) on 4 vCPUs (AMD EPYC), summing to 4 s.", "Together these used 7.5 vCPU-minutes."]}}